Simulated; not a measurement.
{"formula": "Y3Mg3Ir2Pt", "space_group": "P-62m", "property": "plasma frequency and Fermi velocity", "method": {"name": "r²SCAN", "program": "The DFT code and BoltzTraP2 26.3.1", "known_error": "In our tests on 28 metals, its plasma frequencies missed the measured ones by 13% in the median and were mostly too high, most of all in the magnets Fe and FeSn, at 1.7 and 2.6 times the measured."}, "notes": ["BoltzTraP2 interpolated the bands from 252 irreducible k-points. The sums over the Fermi surface are at 300 K, without spin–orbit coupling. The plasma frequency is Drude's, unscreened. All electrons are taken to have one mean free path λ, which isn't calculated. Correlations that make electrons heavier are left out."], "values": {"plasma_frequency_eV": 2.9, "rms_fermi_velocity_1e5_m_per_s": 3.32, "resistivity_times_mean_free_path_1e-16_ohm_m2": 22.3, "lowest_plasma_frequency_eV": 2.58, "highest_plasma_frequency_eV": 3.45, "resistivity_times_mean_free_path_along_best_axis_1e-16_ohm_m2": 14.8, "resistivity_times_mean_free_path_along_worst_axis_1e-16_ohm_m2": 29.8}, "structure": {"cell": {"a": 7.299, "c": 4.031}, "sites": [["Y", "3f", 0.4132, 0, 0], ["Mg", "3g", 0.7533, 0, 0.5], ["Ir", "2d", "1/3", "2/3", 0.5], ["Pt", "1a", 0, 0, 0]], "relaxed_in": "r²SCAN", "starting_structure": "a calculated one from the Open Quantum Materials Database"}, "ground_state": {"method": "r²SCAN", "program": "dft", "energy_above_hull_meV_per_atom": 0, "magnetic_order": "none"}, "notes_on_the_results": {"notes": ["The plasma frequency is 2.58 eV in the ab plane and 3.45 along c, with a root mean square of 2.90. On their own k-mesh, these sums have 0.60 states per eV and atom at the Fermi level.", "The resistivity times λ is 29.8 × 10⁻¹⁶ Ω m² in the ab plane and 14.8 along c, with a harmonic mean of 22.3."]}, "run_times": {"this_property": ["r²SCAN single point with band energies (9 atoms, 360 k-points, bands at 56 k-points): 24 s on 4 vCPUs (AMD EPYC).", "r²SCAN single point with band energies, 4 runs (9 atoms, 360 k-points): from 12 s (bands at 108 k-points) to 18 s (bands at 320 k-points) on 16 vCPUs (AMD EPYC), summing to 57 s.", "BoltzTraP2, band interpolation and Boltzmann transport, 3 runs (9 atoms, 6 bands): from 6 s (56 irreducible k-points) to 7 s (252 irreducible k-points) on 4 vCPUs (AMD EPYC), summing to 19 s.", "Together these used 18 vCPU-minutes."]}}